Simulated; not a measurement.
{"fragment": "Si3H8", "formula": "Si3H8", "covered_by": "F*, 20 in the cell, or 14.8 a nm²", "face": "Mo₃Si(110)", "about": "Part of a network of reactions for the thermal atomic layer deposition of Mo3Si on itself. The slab was cut from the crystal at rev-vdW-DF2's lattice (a = 4.891 Å), and is 6.7 Å thick, with its lowest 44% of atoms held and Si outermost. In rev-vdW-DF2 it had the lowest surface energy of 15 endings of 5 low-index faces that aren't polar, each in its smallest cell, at chemical potentials midway between those of the film's equilibria with its two neighbouring solids. In rev-vdW-DF2's tests of this slab with Cl, CO and an adatom, a finer k-mesh than the energies' moved an energy of adsorption by up to 0.008 eV (0.5%), a wider cell (where the site was the same) by 0.005 eV (0.3%), and more held layers by 0.05 eV (3.1%), where the percentages are of those energies' mean size.", "method": "Plane-wave PAW DFT in our DFT code. rev-vdW-DF2 made the structures and vibrations, from starts that learned potentials proposed, and r²SCAN+rVV10, optB88-vdW and RPBE are single points on those structures. optB88-vdW is close kin to rev-vdW-DF2, so their agreement shows little. RPBE has no dispersion, so it binds large fragments too weakly, to the slab and to each other. A star marks what is adsorbed. Energies are electronic, with no zero-point energy unless they say so. PET-MAD ran with D3 dispersion. The slab is Mo48Si24, with its lowest 32 atoms held, in a cell of 1.35 nm² by 27.5 Å, with a dipole correction. Its k-mesh is 2×2 shifted for structures and 3×3 shifted for energies, which are extrapolated from a Gaussian smearing of 0.2 eV. Each energy had a search for lower electronic states. rev-vdW-DF2's also tested for a magnet, and the other methods have spin only where it found one. In a bond or a structure the slab's atoms are marked (s) and the layer's (l), and z is from the slab's highest atom under the layer alone. Atoms count as bonded within 1.22 times the sum of their covalent radii plus 0.1 Å, and hollows of different stacking aren't told apart. Wavenumbers are with the slab held still, so by the reduced mass the stretch of a bond to one of its atoms is too low, by up to about half where that atom is much the lighter. The layer is held still too, so the stretch of a heavy atom's bond to one of its light atoms can be several times too low. The layer's copies are spectators, and whatever the equation names is added to them. Every structure has that same count, which stay whole on the slab but are arranged anew, and its energy is taken against the layer alone, as its own search arranged it, which needn't be the lowest way. What is added can squeeze the spectators into the rest of a small cell, which can cost more than on a wide face at this coverage. Only a metal atom that is added, bare or in a complex, may bond to spectators, and not if one of its ligands is their like. Any other bond to one counts as another species, and so as another step. Whether such a layer would form, or last at a process's temperature, isn't tested here.", "the_layer_alone_in_rev-vdW-DF2": {"copies_by_their_bonds": {"F to 1 Mo and 1 Si": 13, "F to 1 Si": 7}, "it_rebuilds_the_face": "It moves atoms of the slab by up to about 1.2 Å."}, "known_errors": ["Against 9 binding energies of H, O and small molecules on Ru, Rh and Ir, derived from measurements, the mean absolute error was 0.33 eV (29% of the mean size) in rev-vdW-DF2, 0.49 (43%) in r²SCAN+rVV10, 0.33 (29%) in optB88-vdW and 0.29 (25%) in RPBE. In rev-vdW-DF2, all of them were too strong. RPBE's error is mostly that of NH₃ and two alkanes, which it binds too weakly or not at all. In rev-vdW-DF2, 7 differences between them of over 0.2 eV (0.61 on average) were 25% off, and 100% had the right sign. So rev-vdW-DF2 missed our pass mark (0.2 eV and 25%, with differences under 50% off and 85% right in sign). Trends between faces are barely tested. No measured case had a halogen, a precursor or a large ligand, or was on Mo or a compound.", "That check is of clean faces. Among spectators only two values were checked, water's binding among O on Ru and CO's barrier to burning among O on Rh (with 0.44 of a layer, against the measured 0.5), and the mean absolute error was 0.18 eV (20% of the mean size) in rev-vdW-DF2, 0.33 (37%) in r²SCAN+rVV10, 0.18 (21%) in optB88-vdW and 0.27 (30%) in RPBE. These are too few for a pass.", "A lower arrangement may exist. A fragment that is no step's reactant has seldom had such a start.", "Of 161 random states and tops on covered faces, a search twice as long from another seed found one lower by over 0.1 eV for 29 (18%), by 1.12 eV at most, and only a higher one for 25. It found one for 1 of the 2 that had none.", "In 14 random cases with no spin in the narrower cells, VASP's r²SCAN+rVV10 gave the saddles' heights over their two ends within 0.008 eV of this program's on average (1.0% of their mean size), and 0.04 eV at worst."], "search": "The learned potential PET-MAD relaxed 112 starts, and then 96 changes to the lowest. The starts brought the free molecule down onto the layer or into a hole in it, or took its poses from the clean face, so a lower form may lie behind a barrier. Some were set aside, as it broke up (11 starts); one of the slab's atoms left its site (10 starts); it bonded to a spectator (1 start). Another learned potential relaxed the lowest again. DFT relaxed 5 of the proposed structures.", "reaction": "Si3H8(g) → Si3H8*", "its_energy_eV": {"covered": {"rev-vdW-DF2": -0.39, "r²SCAN+rVV10": -0.43, "optB88-vdW": -0.58, "RPBE": 0.28, "range": "0.86 eV, 205% of their mean size (0.19 eV without RPBE)", "signs": "differ, but only by RPBE's"}, "clean": {"rev-vdW-DF2": -2.16, "r²SCAN+rVV10": -2.26, "optB88-vdW": -1.95, "RPBE": -0.95}}, "rise_from_the_clean_face_eV": {"rev-vdW-DF2": 1.77, "r²SCAN+rVV10": 1.83, "optB88-vdW": 1.38, "RPBE": 1.23, "range": "0.60 eV, 39% of their mean size (0.45 eV without RPBE)", "signs": "agree"}, "in_rev-vdW-DF2": {"bonded": "it lies clear of the slab", "bonded_on_the_clean_face": "Si to 1 Mo; H to 1 Mo (×3); Si to 2 Mo and 2 Si", "bonds_to_the_slab_Å": "none, and the nearest contact is 3.13 Å", "own_bonds_Å": {"Si1–H2": 1.49, "Si1–H3": 1.49, "Si1–H4": 1.5, "Si1–Si5": 2.35, "Si5–H6": 1.5, "Si5–H7": 1.5, "Si5–Si8": 2.35, "Si8–H9": 1.49, "Si8–H10": 1.49, "Si8–H11": 1.5}, "bader_charge_e": 0.05, "bader_charges_e": {"Si1": 1.95, "Si5": 1.26, "Si8": 1.97}, "work_function_eV": {"the_layer_alone": 6.33, "with_it": 6.27}, "wavenumbers_cm-1": "23 37 40 53 63 100 109 134 154 345 372 420 424 462 543 577 685 714 841 857 899 913 919 921 927 2104 2135 2136 2141 2152 2156 2161 2165", "to_the_nearest_spectators_Å": ["H2–F(l) 3.08", "H2–F(l) 3.13", "H11–F(l) 3.15"], "structure_Å": "Si1 0.00 0.00 3.88; H2 -0.67 -1.30 3.58; H3 0.26 0.08 5.35; H4 1.31 0.03 3.15; Si5 -1.36 1.78 3.20; H6 -1.43 1.75 1.70; H7 -0.73 3.09 3.58; Si8 -3.55 1.67 4.04; H9 -3.55 1.99 5.49; H10 -4.11 0.30 3.85; H11 -4.42 2.66 3.33; F(l) -0.38 -3.15 1.13; F(l) -2.73 -1.79 1.28; F(l) -5.78 3.11 0.52"}, "notes": ["Si3H8* is bound differently on the clean face (Si to 1 Mo; H to 1 Mo (×3); Si to 2 Mo and 2 Si), so the two faces' values are of unlike states."], "doubts": ["Some of these results are doubtful; see the notes after them."], "notes_on_the_results": {"doubts": ["Si3H8*, with the layer, moves an atom of the slab by about 1.17 Å, so it doesn't simply lie on the face as that was cut.", "On PET-MAD 15 of 112 starts of Si3H8* broke up, so it may split where it reaches the slab, as most of those starts put it in a ready hole in the layer. Its state is only the lowest that stayed whole.", "On PET-MAD 9 of 48 starts of Si3H8* on the clean face broke up, so it may split as it lands. Its state is only the lowest that stayed whole."]}, "run_times": ["a search for a fragment's layers with the learned potential PET-MAD (104 atoms): 5,550 s on 16 vCPUs (AMD EPYC).", "anneals by molecular dynamics, and relaxations with a learned potential, and not DFT (92 atoms): 136 s on one shared H100.", "relaxations with a learned potential, and not DFT, 2 runs (92 to 103 atoms): 1 to 2 s each on one shared H100.", "rev-vdW-DF2 relaxation of a slab in our DFT code, 10 runs (92 to 103 atoms): 75 to 1,545 s each on 16 vCPUs (AMD EPYC, Intel Xeon).", "rev-vdW-DF2 single point on a slab in our DFT code, with a search for lower electronic states, 9 runs (92 to 103 atoms): 38 to 612 s each on 16 vCPUs (AMD EPYC, Intel Xeon).", "a search for a fragment's poses with the learned potential PET-MAD (83 atoms): 602 s on 16 vCPUs (AMD EPYC).", "a search for a fragment's poses among spectators with the learned potential PET-MAD (103 atoms): 2,828 s on 16 vCPUs (Intel Xeon).", "r²SCAN+rVV10 single point on a slab in our DFT code, with a search for lower electronic states, 5 runs (92 to 103 atoms): 194 to 981 s each on 16 vCPUs (AMD EPYC, Intel Xeon).", "optB88-vdW single point on a slab in our DFT code, with a search for lower electronic states, 5 runs (92 to 103 atoms): 55 to 208 s each on 16 vCPUs (AMD EPYC, Intel Xeon).", "RPBE single point on a slab in our DFT code, with a search for lower electronic states, 5 runs (92 to 103 atoms): 57 to 133 s each on 16 vCPUs (AMD EPYC, Intel Xeon).", "rev-vdW-DF2 force constants of an adsorbate by finite differences in our DFT code, 2 runs (103 atoms): 511 to 522 s each on 16 vCPUs (AMD EPYC).", "rev-vdW-DF2 relaxation with a molecule's height held in our DFT code, with the learned potential PET-MAD choosing the steps (103 atoms): 224 s on 16 vCPUs (Intel Xeon)."]}